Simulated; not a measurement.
{"material": "amorphous Al₇₇La₁₈Si₅ oxide", "nominal_atomic_percent": {"Al": 30.5, "La": 7.13, "O": 60.4, "Si": 1.98}, "how_its_cells_were_made": "The learned potential PET-MAD-S 1.6 cooled 6 melts of about 101 atoms (starting temperature 3200 to 3800 K) at 71 to 84 K/ps, with its pressure corrected to DFT's, to 45% of their starting temperature, and then to 300 K in a few ps. VASP, in r²SCAN+rVV10 without spin, then relaxed each glass's atoms and volume at 0 K. Springs kept the hot anions from pairing. So fast a quench leaves more disorder than a real glass has, and the composition may really crystallise or unmix.", "cell": "Number 2 of 6. One cell's values scatter about the glass's.", "atoms_in_the_cell": {"Al": 31, "La": 7, "O": 61, "Si": 2}, "structure": {"method": "A learned potential's quench, last relaxed in r²SCAN+rVV10 by our DFT code.", "cubic_cell_side_angstrom": 10.782, "positions_angstrom": {"Al": [[3.25, 7.23, 5.52], [8.1, 7.83, 2.32], [7.7, 1.85, 9.3], [0.35, 0.72, 6.06], [5.96, 7.41, 6.56], [2.99, 3.73, 10.17], [5.28, 8.83, 2.98], [0.34, 8.6, 5.44], [2.34, 0.93, 8.35], [2.03, 4.32, 4.6], [8.24, 4.85, 2.25], [4.96, 2.55, 8.3], [10.28, 3.85, 6.32], [7.35, 9.28, 5.09], [8.28, 0.04, 1.02], [4.8, 3.96, 2.4], [4.79, 4.4, 5.73], [2.09, 0.29, 0.23], [5.97, 3.8, 0.1], [9.55, 5.84, 0.12], [8.26, 1.35, 6.44], [8.02, 5.03, 8.02], [8.76, 6.42, 5.19], [4.68, 10.62, 9.17], [9.53, 10.37, 3.8], [2.26, 4.97, 7.5], [7.38, 9.79, 8.25], [3.24, 7.99, 8.21], [1.48, 7.87, 0.28], [5.11, 5.58, 8.57], [4.96, 0.49, 1.28]], "La": [[4.18, 10.52, 5.95], [10.59, 2.64, 2.71], [10.44, 7.74, 8.39], [1.99, 9.61, 3.04], [6.93, 1.94, 3.62], [10.53, 2.95, 9.64], [6.71, 7.64, 10.42]], "O": [[4.28, 3.68, 0.57], [6.59, 9.28, 6.78], [8.29, 3.34, 8.55], [6.07, 2.41, 9.75], [8.39, 9.07, 0.95], [1.92, 7.91, 9.37], [6.68, 6.22, 7.72], [3.35, 4.96, 8.93], [8.77, 1.28, 10.55], [10.77, 7.04, 0.07], [1.92, 1.12, 6.71], [2.46, 3.28, 3.24], [8.27, 9.06, 3.59], [6.57, 3.98, 1.75], [6.31, 7.84, 2.07], [8.42, 0.03, 5.24], [0.64, 4.27, 7.65], [2.09, 8.63, 5.29], [3.22, 10.02, 8.36], [1.19, 0.92, 9.66], [2.02, 1.17, 1.8], [2.27, 7.3, 1.76], [3.89, 0.45, 10.64], [5.05, 0.91, 7.79], [2.41, 6.01, 4.18], [8.17, 6.37, 1.08], [9.55, 4.27, 0.97], [10.76, 9.85, 6.64], [8.84, 4.96, 6.36], [6.64, 0.6, 1.4], [9.93, 2.07, 6.56], [6.9, 2.19, 5.81], [2.99, 4.15, 6.05], [5.81, 9.84, 4.32], [4.27, 9.88, 2.03], [7.93, 0.66, 8.02], [7.32, 7.45, 5.4], [3.95, 7.83, 3.71], [4.25, 5.59, 2.27], [4.28, 8.3, 6.63], [2.37, 6.69, 7.08], [4.67, 7.29, 8.97], [4.81, 6.15, 5.77], [6.19, 5.18, 9.92], [0.35, 3.98, 4.8], [3.08, 0.76, 4.15], [5.29, 4.02, 7.42], [10.72, 9.03, 3.8], [4.54, 1.94, 2.34], [9.16, 5.75, 9.18], [8.62, 3.47, 3.35], [5.13, 3.71, 4.16], [10.16, 7.23, 5.94], [8.62, 6.22, 3.43], [8.43, 8.57, 8.84], [0.14, 0.78, 4.31], [9.15, 0.68, 2.44], [1.43, 9.57, 0.73], [1.41, 3.68, 0.04], [3.27, 2.42, 8.9], [6.16, 9.87, 9.55]], "Si": [[3.22, 6.61, 2.85], [3.02, 1.79, 2.95]]}}, "density": {"method": "The volume that VASP's r²SCAN+rVV10 gave after the learned potential's quench.", "known_error": "It was 4% from the measured density (root mean square) in 45 oxide glasses and dense films.", "g_per_cm3": 3.76}, "thermal_conductivity": {"method": "Calculated by the harmonic theory of Allen and Feldman, in r²SCAN+rVV10 without spin, by our plane-wave PAW DFT code. That relaxed the cell's atoms again at its volume, to 0.003 eV/Å, and found its force constants by perturbation theory, at 500 eV and Γ. They were interpolated to 4×4×4 wavevectors, with the long-ranged forces of the Born charges. A mode's diffusivity sums its couplings to the others by the heat flux, and we gave that sum's delta function a Gaussian's standard deviation of 1.4 meV, which is four spacings of the lower half of the modes. The modes have Bose–Einstein statistics, and the structure is frozen at every temperature. Anharmonicity, the long free paths of sound waves, any electrons' heat and a film's interfaces are left out.", "known_error": "It usually reads low, and it failed its check on films. For about 55 bulk oxide glasses at room temperature, it gave a median 0.8 of the measured value, and 0.65 to 1.1 for eight in ten. About a quarter of those were measured as diffusivities, which we multiplied by our own heat capacities. For 19 oxide and nitride films the median was 0.8 too, but that range was 0.5 to 1.6, and it predicted the changes between one laboratory's films no better than assuming none. In–Zn and In–Ga–Zn oxides read 0.45 to 0.75, and no oxide of Hf or Zr could be checked. Other temperatures are nearly unchecked, and the cold values can be much lower still, as Si₃N₄'s was at 100 K.", "at_300_k_w_per_m_k": 1.03, "along_x_y_and_z_at_300_k_w_per_m_k": [0.973, 1.01, 1.12], "by_temperature_w_per_m_k": {"100 K": 0.43, "150 K": 0.654, "200 K": 0.821, "250 K": 0.944, "300 K": 1.03, "400 K": 1.15, "500 K": 1.21, "600 K": 1.25}}, "dielectric_response": {"method": "Perturbation theory in r²SCAN+rVV10 by our DFT code, on a shifted 2×2×2 mesh, with the ions' part from the harmonic modes at Γ. One soft mode can dominate that part in a cell.", "known_error": "These weren't themselves checked against measurements. In 356 oxide cells both constants were a median 2% above those of a method in VASP, whose static constant erred by about 25% against measured oxides. That one was 1.6 to 1.8 times too high for five of nine films with much La or Zr, and only 0.4 to 0.6 of the four highest measured constants, those of Nb₂O₅, SrTa₂O₆, LaLuO₃ and a bismuth borate.", "electronic_dielectric_constant": 3.0, "static_dielectric_constant": 9.68, "mean_born_charges_e": {"Al": 2.72, "La": 3.86, "O": -1.93, "Si": 3.16}}, "run_times": ["r²SCAN+rVV10 relaxation, perturbation theory with a field and Allen–Feldman sums in our DFT code (101 atoms): 398 s on 16 vCPUs (AMD EPYC)."]}